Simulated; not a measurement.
{"formula": "Mo3Si", "space_group": "Pm-3n", "property": "surface energy and work function", "of": {"face": "(2 1 1)", "termination": "Mo, with MoSi at 0.50 Å beneath it as cut"}, "method": {"name": "r²SCAN on a slab", "program": "dft", "known_error": "In our r²SCAN tests, work functions were 0.2 eV too low on average and up to 0.7 (37 faces of 16 crystals), and five elements' mean surface energies within 21% of measurement; compounds' are untested."}, "notes": ["The surface stress is rough: in our test on one face of a metal, it went from 0.8 to 1.9 N/m with the mesh and the thickness.", "The cut breaks 34.2 Mo–Mo (2.44 to 2.99 Å) and 27.4 Mo–Si (2.73 Å) bonds per nm², for the two new faces together.", "The slab is bare and stoichiometric. A learned potential (PET-OMat) chose its cut and starting positions, from which r²SCAN relaxed it. A reconstruction may have been missed, and no other thickness was tried."], "structure": {"cell": {"a": 4.885}, "sites": [["Mo", "6c", 0.25, 0, 0.5], ["Si", "2a", 0, 0, 0]], "relaxed_in": "r²SCAN", "starting_structure": "a measured one from the Crystallography Open Database", "slab": {"atoms": 48, "thickness_A": 12.0, "surface_cell": {"a": 6.91, "b": 8.46, "gamma": 90.0}}}, "values": {"surface_energy_J_per_m2": 2.82, "work_function_eV": 4.24, "tensile_surface_stress_averaged_over_directions_N_per_m": 3.4, "outer_atoms_move_out_from_slab_middle_A": {"Mo": -0.22}}, "ground_state": {"method": "r²SCAN", "program": "dft", "energy_above_hull_meV_per_atom": 0, "magnetic_order": "none"}, "run_times": {"this_property": ["The learned potential PET-OMat, first guess at the structure, which DFT may not use (8 atoms): 6 s on 4 vCPUs (Intel Xeon).", "The learned potential PET-OMat, screening and relaxations of candidate slabs, 3 runs (at most 112 atoms): from 34 s (1 face) to 2.1 min (8 faces) on 16 vCPUs (Intel Xeon), summing to 3.5 min.", "r²SCAN relaxation in a fixed cell, 5 runs (cell with vacuum): from 77 s (24 atoms, 48 k-points, 4 steps) to 8.7 min (48 atoms, 36 k-points, 6 steps) on 16 vCPUs, summing to 17 min.", "r²SCAN single point, 6 runs: from 22 s (16 atoms, 896 k-points) to 1.7 min (48 atoms, 56 k-points, cell with vacuum) on 16 vCPUs, summing to 5.7 min.", "r²SCAN single point, 3 runs (8 atoms): from 37 s (2,016 k-points) to 2.3 min (1,848 k-points) on 4 vCPUs (Intel Xeon), summing to 4.2 min.", "Together these used 7.2 vCPU-hours.", "These runs were for 5 cuts of its faces together."]}}